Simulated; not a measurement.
{"case": "As in place of Ge or Si at the interface of Ge on Si₀.₂₅Ge₀.₇₅(001)", "method": "The results below are calculated by density functional theory, and not measured. Each follows the name of its functional. The learned potential PET-MAD relaxed 233 starting structures. From its lowest and displacements of the best, r²SCAN in our DFT code (PAW, 500 eV, Gaussian smearing of 0.1 eV) relaxed 23 to 0.02 eV/Å on a shifted 3×3 k-mesh, and gave the listed sites' values on 7×7. The cell keeps the clean superlattice's size. HSE06, also in our DFT code, ran on the whole cell at r²SCAN's structures. Its value is its difference from r²SCAN on 2×2, added to r²SCAN's. Taking that on 2×2 with another shift instead moves the energies and shifts that are given by up to 0.03 eV. Band edges are the bulk crystal's in the same functional, placed in the cell by the potential at its atoms. For the lower density, only each region's lowest site, and any undistorted rival of a distorted one, were relaxed again by r²SCAN in a wider cell, with spin where they had it and values on 4×4. The meshes leave a change of under about 0.03 eV between the densities unresolved. A site has spin only where a moment is given. Nothing has spin–orbit coupling.", "check_against_measurements": "Eight partition energies, of B, P and As between Si or Ge and SiGe and of Be and Zn at junctions on GaAs and InP, were compared with values worked out from measured concentrations, after scaling to the measured alloy where that differed. r²SCAN had the preferred side right in all eight and missed them by 0.05 eV (root mean square), and HSE06 by 0.07 eV, against 0.12 eV for guessing no preference. Arsenic was tested only against Ge, and the values on Si are means over two ordered alloys, of which that with 25% Ge gave P no preference. No measurement tested the segregation energies to the interface itself, the shifts, the offsets, any interstitial, any other dopant or host, or any other sort of junction.", "numerical_checks": "In 13 cases at such junctions, r²SCAN single points in VASP came within 0.02 eV of our DFT code's for one segregation energy each and any shift, and a finer k-mesh moved those by up to 0.02 eV. A longer search found no lower site for that energy. In eight more, with Li, Na, Cu, Br, Tl, Pb, Sc and Cd, r²SCAN in VASP came within 0.03 eV.", "limits": "This is one ordered interface at 0 K, with one dopant atom in each cell. It has no steps, dislocations, vacancies, clusters or second phases, which can dominate a real sample, and nothing tests whether so much of the dopant would dissolve.", "interface": "Calculated figures here are r²SCAN's, unless another method is named. The cell is a coherent (001) superlattice of 28 Å of Si₀.₂₅Ge₀.₇₅ and 29 Å of Ge, in the diamond structure, at r²SCAN's lattice constant of Si₀.₂₅Ge₀.₇₅ (a = 5.610 Å). The Ge is compressed by 1.2% in the plane. The Si₀.₂₅Ge₀.₇₅ is an ordered stand-in for the random alloy, in which every atom has one Si and three Ge neighbours. Its planes come in pairs, alternately of pure Ge and half Si, and it ends at both faces in one plane of pure Ge. The atoms and the period were relaxed in r²SCAN from the ideal lattice's sites. No intermixed or stepped interface was tried, and there are no dislocations.", "definitions": "The segregation energy is that of the cell with As on the lowest site found at the interface, less that with it on the lowest found in one side's interior, both in place of Ge or Si. It is negative where the dopant prefers the interface, which reaches from about 3.7 Å under the boundary to 2.9 Å over it. The boundary is the height at which Si₀.₂₅Ge₀.₇₅, below, meets Ge. The energies in sites count from that lowest site at the interface. Every cell is neutral and has one dopant, so in an interior too the dopants form a sheet. Its carriers can pass to the other side, 1 to 2 nm away, so that reference isn't a bulk crystal's at a set Fermi level. The shift is the rise that the dopant gives to the bands of Ge against those of Si₀.₂₅Ge₀.₇₅, from the electrostatic potential at each side's deep atoms, followed along its slope to the boundary. Only one of the cell's two interfaces is doped. An offset is the edge of Ge less that of Si₀.₂₅Ge₀.₇₅. As was also tried as an interstitial, with DFT only where the potential put that near the lowest. Sites that replace different atoms are compared at the chemical potentials that the crystals SiGe₃ and Ge set.", "warnings": ["The alloy is one ordered arrangement. In r²SCAN two such alloys on Si departed from a steady trend with Ge by about 0.1 eV in the conduction offset and 0.06 eV in donors' energies, so smaller values needn't have a random alloy's sign."], "dopant_density_in_1e14_per_cm2": 1.59, "segregation_energy_eV": {"from the interior of Si₀.₂₅Ge₀.₇₅": {"r2SCAN": 0.0, "HSE06": -0.01}, "from the interior of Ge": {"r2SCAN": -0.05, "HSE06": -0.04}}, "band_offset_shift_eV": {"r2SCAN": null, "HSE06": null}, "lowest_site_at_the_interface": {"relaxed_in": "r2SCAN", "place": "the third atomic layer of Si₀.₂₅Ge₀.₇₅", "sort": "in place of Ge", "height_over_the_boundary_A": -3.5, "neighbours": "1 Si at 2.45 Å and 3 Ge at 2.52 to 2.53 Å", "replaces_atom": 71}, "partition_energy_eV": {"inside Ge less inside Si₀.₂₅Ge₀.₇₅": {"r2SCAN": 0.05, "HSE06": 0.04}}, "band_offsets_eV": {"r2SCAN": {"clean": {"valence": 0.2, "conduction": 0.07}}, "HSE06": {"clean": {"valence": 0.21, "conduction": 0.06}}}, "at_a_lower_density_in_r2SCAN": {"dopant_density_in_1e14_per_cm2": 0.79, "segregation_energy_eV": {"from the interior of Si₀.₂₅Ge₀.₇₅": 0.0, "from the interior of Ge": -0.01}, "band_offset_shift_eV": null, "neighbours_at_the_interface": "1 Si at 2.44 Å and 3 Ge at 2.50 to 2.51 Å"}, "sites": [{"relaxed_in": "r2SCAN", "place": "the interior of Si₀.₂₅Ge₀.₇₅", "sort": "in place of Ge", "height_over_the_boundary_A": -16.1, "neighbours": "1 Si at 2.45 Å and 3 Ge at 2.52 Å", "replaces_atom": 33, "counts_as_the_interface": false, "energy_eV": {"r2SCAN": 0.0, "HSE06": 0.01}}, {"relaxed_in": "r2SCAN", "place": "the interior of Si₀.₂₅Ge₀.₇₅", "sort": "in place of Si", "height_over_the_boundary_A": -14.7, "neighbours": "1 Si at 2.45 Å and 3 Ge at 2.52 Å", "replaces_atom": 37, "counts_as_the_interface": false, "energy_eV": {"r2SCAN": 0.07}}, {"relaxed_in": "r2SCAN", "place": "the sixth atomic layer of Si₀.₂₅Ge₀.₇₅", "sort": "in place of Si", "height_over_the_boundary_A": -7.7, "neighbours": "1 Si at 2.45 Å and 3 Ge at 2.52 Å", "replaces_atom": 57, "counts_as_the_interface": false, "energy_eV": {"r2SCAN": 0.07}}, {"relaxed_in": "r2SCAN", "place": "the third atomic layer of Si₀.₂₅Ge₀.₇₅", "sort": "in place of Ge", "height_over_the_boundary_A": -3.5, "neighbours": "1 Si at 2.45 Å and 3 Ge at 2.52 to 2.53 Å", "replaces_atom": 71, "counts_as_the_interface": true, "energy_eV": {"r2SCAN": 0.0, "HSE06": 0.0}, "band_offset_shift_eV": {"r2SCAN": null, "HSE06": null}}, {"relaxed_in": "r2SCAN", "place": "the second atomic layer of Si₀.₂₅Ge₀.₇₅", "sort": "in place of Ge", "height_over_the_boundary_A": -2.1, "neighbours": "1 Si at 2.45 Å and 3 Ge at 2.52 Å", "replaces_atom": 75, "counts_as_the_interface": true, "energy_eV": {"r2SCAN": 0.0, "HSE06": 0.0}, "band_offset_shift_eV": {"r2SCAN": null, "HSE06": null}}, {"relaxed_in": "r2SCAN", "place": "the first atomic layer of Si₀.₂₅Ge₀.₇₅", "sort": "in place of Ge", "height_over_the_boundary_A": -0.7, "neighbours": "1 Si at 2.45 Å and 3 Ge at 2.52 Å", "replaces_atom": 77, "counts_as_the_interface": true, "energy_eV": {"r2SCAN": 0.03}, "band_offset_shift_eV": {"r2SCAN": null}}, {"relaxed_in": "r2SCAN", "place": "the first atomic layer of Ge", "sort": "in place of Ge", "height_over_the_boundary_A": 0.7, "neighbours": "4 Ge at 2.51 to 2.52 Å", "replaces_atom": 81, "counts_as_the_interface": true, "energy_eV": {"r2SCAN": 0.04}, "band_offset_shift_eV": {"r2SCAN": null}}, {"relaxed_in": "r2SCAN", "place": "the interior of Ge", "sort": "in place of Ge", "height_over_the_boundary_A": 13.6, "neighbours": "4 Ge at 2.51 to 2.52 Å", "replaces_atom": 117, "counts_as_the_interface": false, "energy_eV": {"r2SCAN": 0.05, "HSE06": 0.04}}], "change_in_an_electrons_potential_energy": {"about": "In r²SCAN, with the dopant on that lowest site: the median over the other atoms in slices of 4 Å, against the deep atoms of Si₀.₂₅Ge₀.₇₅.", "height_over_the_boundary_A": [-26, -22, -18, -14, -11, -6, -2, 2, 6, 10, 14, 18, 22, 26], "eV": [0.04, 0.04, 0.03, 0.01, -0.03, -0.15, -0.16, -0.09, -0.03, -0.01, 0.01, 0.03, 0.04, 0.04]}, "why_null": ["For r²SCAN's shift, HSE06's shift, the lower density's shift and a shift in sites: the doped cell has a partly filled band or bent bands, so that the shift depends on where it's read."], "structures": {"about": "Cartesian positions in Å, both relaxed in r²SCAN. The doped one has the lowest site at the interface, and began from PET-MAD's relaxed structure. Atoms count from 1.", "cell": [[7.9337, 0.0, 0.0], [0.0, 7.9337, 0.0], [0.0, 0.0, 56.6369]], "boundary_z": 28.04, "clean": ["Ge 3.970 2.015 0.713", "Ge 0.004 5.982 0.713", "Ge 3.971 5.920 0.713", "Ge 0.004 1.953 0.713", "Si 0.030 0.001 2.122", "Si 3.997 3.967 2.122", "Ge 3.938 0.001 2.108", "Ge -0.028 3.967 2.108", "Si 1.968 0.000 3.495", "Si 5.935 3.967 3.495", "Ge 5.970 0.001 3.479", "Ge 2.004 3.967 3.479", "Ge 1.986 1.965 4.889", "Ge 5.952 5.932 4.889", "Ge 1.985 5.969 4.889", "Ge 5.952 2.003 4.889", "Ge 3.969 2.007 6.322", "Ge 0.002 5.974 6.322", "Ge 3.969 5.927 6.322", "Ge 0.002 1.960 6.322", "Si 0.023 0.000 7.724", "Si 3.990 3.967 7.724", "Ge 3.944 0.000 7.723", "Ge -0.023 3.967 7.723", "Si 1.964 0.000 9.097", "Si 5.931 3.967 9.097", "Ge 5.973 0.000 9.094", "Ge 2.006 3.967 9.094", "Ge 1.984 1.962 10.497", "Ge 5.951 5.929 10.497", "Ge 1.984 5.972 10.497", "Ge 5.950 2.005 10.497", "Ge 3.967 2.005 11.931", "Ge 0.001 5.972 11.931", "Ge 3.967 5.928 11.930", "Ge 0.000 1.961 11.930", "Si 0.020 0.000 13.332", "Si 3.988 3.967 13.331", "Ge 3.945 0.000 13.333", "Ge -0.022 3.967 13.333", "Si 1.962 0.000 14.704", "Si 5.929 3.967 14.705", "Ge 5.972 -0.001 14.704", "Ge 2.006 3.966 14.704", "Ge 1.983 1.961 16.106", "Ge 5.949 5.928 16.106", "Ge 1.982 5.972 16.105", "Ge 5.949 2.005 16.106", "Ge 3.966 2.004 17.539", "Ge -0.001 5.971 17.539", "Ge 3.966 5.928 17.539", "Ge -0.001 1.961 17.539", "Si 0.019 0.000 18.939", "Si 3.986 3.966 18.939", "Ge 3.944 -0.001 18.942", "Ge -0.023 3.966 18.942", "Si 1.960 -0.001 20.312", "Si 5.927 3.966 20.312", "Ge 5.972 -0.001 20.313", "Ge 2.005 3.966 20.313", "Ge 1.981 1.960 21.714", "Ge 5.948 5.926 21.714", "Ge 1.981 5.973 21.714", "Ge 5.948 2.006 21.714", "Ge 3.964 2.002 23.147", "Ge -0.003 5.969 23.147", "Ge 3.964 5.931 23.147", "Ge -0.003 1.964 23.147", "Si 0.015 0.000 24.541", "Si 3.982 3.966 24.541", "Ge 3.946 -0.001 24.557", "Ge -0.021 3.966 24.557", "Si 1.952 -0.001 25.914", "Si 5.919 3.966 25.914", "Ge 5.978 -0.001 25.928", "Ge 2.011 3.966 25.929", "Ge 1.978 1.952 27.324", "Ge 5.945 5.919 27.324", "Ge 1.978 5.980 27.323", "Ge 5.945 2.013 27.323", "Ge 3.962 1.975 28.755", "Ge -0.005 5.942 28.755", "Ge 3.962 5.959 28.755", "Ge -0.005 1.992 28.755", "Ge -0.013 0.000 30.176", "Ge 3.954 3.967 30.176", "Ge 3.972 0.000 30.192", "Ge 0.005 3.967 30.192", "Ge 1.976 0.000 31.605", "Ge 5.943 3.967 31.606", "Ge 5.951 0.000 31.622", "Ge 1.984 3.967 31.621", "Ge 1.980 1.980 33.043", "Ge 5.947 5.946 33.044", "Ge 1.980 5.954 33.043", "Ge 5.947 1.987 33.043", "Ge 3.964 1.982 34.473", "Ge -0.003 5.949 34.473", "Ge 3.964 5.952 34.473", "Ge -0.003 1.985 34.473", "Ge -0.004 0.001 35.902", "Ge 3.963 3.967 35.901", "Ge 3.966 0.000 35.904", "Ge -0.001 3.967 35.904", "Ge 1.981 0.000 37.332", "Ge 5.948 3.967 37.331", "Ge 5.949 0.000 37.334", "Ge 1.982 3.967 37.334", "Ge 1.982 1.983 38.762", "Ge 5.948 5.950 38.762", "Ge 1.981 5.951 38.762", "Ge 5.948 1.984 38.762", "Ge 3.965 1.984 40.192", "Ge -0.002 5.950 40.192", "Ge 3.965 5.951 40.192", "Ge -0.002 1.984 40.192", "Ge -0.001 0.000 41.621", "Ge 3.966 3.967 41.622", "Ge 3.966 0.000 41.622", "Ge -0.001 3.967 41.622", "Ge 1.983 0.001 43.051", "Ge 5.950 3.967 43.052", "Ge 5.950 0.001 43.051", "Ge 1.983 3.968 43.051", "Ge 1.983 1.985 44.481", "Ge 5.950 5.951 44.481", "Ge 1.983 5.951 44.481", "Ge 5.950 1.984 44.481", "Ge 3.966 1.984 45.911", "Ge 0.000 5.951 45.911", "Ge 3.966 5.950 45.911", "Ge 0.000 1.983 45.911", "Ge 0.001 0.000 47.342", "Ge 3.968 3.967 47.342", "Ge 3.966 0.001 47.340", "Ge 0.000 3.967 47.340", "Ge 1.985 0.001 48.772", "Ge 5.952 3.968 48.772", "Ge 5.949 0.001 48.769", "Ge 1.983 3.968 48.769", "Ge 1.984 1.986 50.200", "Ge 5.951 5.953 50.200", "Ge 1.985 5.950 50.200", "Ge 5.951 1.983 50.200", "Ge 3.968 1.988 51.630", "Ge 0.001 5.955 51.630", "Ge 3.968 5.947 51.630", "Ge 0.001 1.980 51.630", "Ge 0.006 0.001 53.068", "Ge 3.972 3.967 53.068", "Ge 3.965 0.000 53.051", "Ge -0.002 3.968 53.052", "Ge 1.995 0.001 54.497", "Ge 5.961 3.967 54.498", "Ge 5.944 0.001 54.481", "Ge 1.976 3.968 54.481", "Ge 1.987 1.993 55.918", "Ge 5.954 5.960 55.918", "Ge 1.987 5.942 55.918", "Ge 5.954 1.975 55.918"], "doped": ["Ge 3.987 2.070 0.712", "Ge 0.020 6.037 0.712", "Ge 3.987 5.975 0.712", "Ge 0.020 2.009 0.712", "Si 0.047 0.056 2.121", "Si 4.014 4.023 2.121", "Ge 3.954 0.056 2.106", "Ge -0.012 4.023 2.106", "Si 1.984 0.056 3.492", "Si 5.951 4.023 3.492", "Ge 5.986 0.056 3.476", "Ge 2.020 4.023 3.477", "Ge 2.000 2.021 4.885", "Ge 5.967 5.988 4.885", "Ge 2.000 6.025 4.885", "Ge 5.967 2.058 4.885", "Ge 3.984 2.063 6.317", "Ge 0.017 6.030 6.317", "Ge 3.984 5.983 6.317", "Ge 0.017 2.016 6.317", "Si 0.037 0.056 7.719", "Si 4.004 4.023 7.718", "Ge 3.959 0.056 7.717", "Ge -0.009 4.023 7.716", "Si 1.978 0.057 9.090", "Si 5.945 4.023 9.089", "Ge 5.987 0.057 9.087", "Ge 2.019 4.023 9.085", "Ge 1.997 2.019 10.488", "Ge 5.965 5.985 10.488", "Ge 1.997 6.027 10.488", "Ge 5.965 2.062 10.489", "Ge 3.980 2.063 11.920", "Ge 0.014 6.029 11.921", "Ge 3.980 5.983 11.919", "Ge 0.014 2.018 11.922", "Si 0.034 0.056 13.322", "Si 4.001 4.023 13.322", "Ge 3.956 0.056 13.318", "Ge -0.009 4.023 13.323", "Si 1.976 0.056 14.692", "Si 5.942 4.023 14.694", "Ge 5.983 0.056 14.688", "Ge 2.019 4.023 14.693", "Ge 1.997 2.017 16.092", "Ge 5.962 5.986 16.091", "Ge 1.996 6.029 16.093", "Ge 5.962 2.060 16.091", "Ge 3.980 2.063 17.526", "Ge 0.011 6.028 17.522", "Ge 3.980 5.982 17.527", "Ge 0.011 2.016 17.521", "Si 0.035 0.055 18.921", "Si 4.002 4.023 18.930", "Ge 3.959 0.056 18.925", "Ge -0.015 4.021 18.924", "Si 1.975 0.055 20.293", "Si 5.936 4.022 20.303", "Ge 5.988 0.055 20.294", "Ge 2.020 4.022 20.297", "Ge 1.983 2.013 21.695", "Ge 5.976 5.986 21.698", "Ge 1.983 6.031 21.694", "Ge 5.976 2.058 21.698", "Ge 3.976 2.111 23.101", "Ge 0.015 6.021 23.142", "Ge 3.976 5.931 23.100", "Ge 0.015 2.023 23.142", "Si 0.045 0.055 24.525", "Si 4.001 4.021 24.557", "As 3.969 0.054 24.554", "Ge 0.001 4.022 24.552", "Si 1.939 0.054 25.934", "Si 5.947 4.022 25.913", "Ge 6.059 0.055 25.974", "Ge 2.027 4.022 25.931", "Ge 2.007 2.010 27.325", "Ge 5.969 5.961 27.336", "Ge 2.007 6.032 27.325", "Ge 5.969 2.082 27.336", "Ge 3.986 2.030 28.765", "Ge 0.025 5.998 28.760", "Ge 3.986 6.013 28.765", "Ge 0.025 2.044 28.760", "Ge 0.013 0.054 30.179", "Ge 3.980 4.021 30.189", "Ge 3.997 0.055 30.200", "Ge 0.035 4.021 30.205", "Ge 2.001 0.055 31.612", "Ge 5.971 4.022 31.615", "Ge 5.977 0.055 31.627", "Ge 2.011 4.022 31.636", "Ge 2.008 2.033 33.052", "Ge 5.972 6.002 33.051", "Ge 2.008 6.011 33.053", "Ge 5.972 2.042 33.050", "Ge 3.990 2.035 34.483", "Ge 0.022 6.005 34.479", "Ge 3.990 6.009 34.483", "Ge 0.023 2.040 34.479", "Ge 0.021 0.056 35.909", "Ge 3.987 4.022 35.908", "Ge 3.991 0.056 35.916", "Ge 0.023 4.022 35.910", "Ge 2.004 0.055 37.339", "Ge 5.972 4.022 37.337", "Ge 5.975 0.055 37.343", "Ge 2.006 4.022 37.340", "Ge 2.004 2.039 38.769", "Ge 5.973 6.004 38.769", "Ge 2.004 6.006 38.769", "Ge 5.973 2.040 38.769", "Ge 3.988 2.039 40.198", "Ge 0.022 6.005 40.199", "Ge 3.988 6.005 40.198", "Ge 0.022 2.039 40.199", "Ge 0.021 0.055 41.628", "Ge 3.988 4.022 41.627", "Ge 3.988 0.055 41.627", "Ge 0.021 4.022 41.629", "Ge 2.005 0.055 43.057", "Ge 5.971 4.022 43.057", "Ge 5.971 0.055 43.057", "Ge 2.005 4.022 43.057", "Ge 2.004 2.038 44.486", "Ge 5.971 6.006 44.486", "Ge 2.004 6.005 44.486", "Ge 5.971 2.038 44.486", "Ge 3.987 2.039 45.916", "Ge 0.020 6.006 45.915", "Ge 3.987 6.005 45.916", "Ge 0.020 2.038 45.915", "Ge 0.021 0.055 47.346", "Ge 3.988 4.022 47.346", "Ge 3.986 0.055 47.344", "Ge 0.019 4.022 47.343", "Ge 2.005 0.055 48.775", "Ge 5.972 4.022 48.775", "Ge 5.969 0.055 48.773", "Ge 2.002 4.022 48.773", "Ge 2.003 2.040 50.203", "Ge 5.970 6.007 50.203", "Ge 2.003 6.004 50.203", "Ge 5.970 2.037 50.203", "Ge 3.987 2.043 51.632", "Ge 0.020 6.010 51.633", "Ge 3.987 6.002 51.632", "Ge 0.020 2.035 51.632", "Ge 0.024 0.055 53.070", "Ge 3.991 4.022 53.070", "Ge 3.983 0.055 53.053", "Ge 0.016 4.022 53.053", "Ge 2.012 0.056 54.499", "Ge 5.979 4.022 54.499", "Ge 5.961 0.056 54.482", "Ge 1.994 4.022 54.482", "Ge 2.004 2.048 55.919", "Ge 5.971 6.015 55.919", "Ge 2.004 5.997 55.919", "Ge 5.971 2.030 55.919"]}, "run_times": ["r²SCAN relaxation in our DFT code, 24 runs (160 atoms): 164 to 625 s each on 16 vCPUs (AMD EPYC).", "search of the dopant's sites with the learned potential PET-MAD (160 atoms): 315 s on 16 vCPUs (Intel Xeon).", "r²SCAN single point in our DFT code, 12 runs (2 to 160 atoms): 6 to 108 s each on 16 vCPUs (AMD EPYC).", "r²SCAN single point in our DFT code, 17 runs (160 atoms): 178 to 271 s each on 32 vCPUs (AMD EPYC).", "HSE06 single point in our DFT code, 10 runs (160 atoms): 132 to 204 s each on 32 vCPUs (AMD EPYC).", "HSE06 single point in our DFT code, 2 runs (2 to 8 atoms): 11 to 18 s each on 16 vCPUs (AMD EPYC).", "r²SCAN relaxation in our DFT code, 4 runs (320 atoms): 189 to 409 s each on 32 vCPUs (AMD EPYC).", "r²SCAN single point in our DFT code, 4 runs (320 atoms): 322 to 794 s each on 60 vCPUs (AMD EPYC, Intel Xeon).", "r²SCAN band edges of a bulk crystal in our DFT code, 4 runs (2 to 8 atoms): 4 to 10 s each on 16 vCPUs (AMD EPYC).", "HSE06 band edges of a bulk crystal in our DFT code, 2 runs (2 to 8 atoms): 7 to 23 s each on 16 vCPUs (AMD EPYC)."]}